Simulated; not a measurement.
{"formula": "Cr3Se4", "space_group": "P-3m1", "property": "Bader charges", "method": {"name": "r²SCAN+rVV10, with Bader's analysis of the density", "program": "our DFT code", "known_error": "In our tests on over 100 crystals, our DFT code's and VASP's mean charges of an element differed by 0.01 e in the median, and by about 0.3 e at most, in perchlorates, where our DFT code's match a calculation with all the electrons."}, "notes": ["Sites are numbered by element in the order of the structure's list, and are given only where an element's atoms differ by 0.05 e or more.", "A Bader charge is not an oxidation state: in a salt it's usually smaller, and in an alloy it also counts how the atoms share the space.", "Our own script averages the atoms' charges, and gives any maximum of the density on a bond between two like atoms of a non-metal or metalloid to those atoms.", "Electrons between the atoms, as in an electride, count as an atom's unless the density has a maximum there.", "The remaining notes are on the crystal's structure and ground state.", "Without a U, r²SCAN+rVV10 can turn an insulating sulfide or selenide with moments into a metal, as r²SCAN did GaV₄S₈ in our tests, though most such metals had no gap in HSE06 either.", "r²SCAN+rVV10 can give a metal moments that are too large, or that the real one lacks, and can choose the wrong order.", "r²SCAN's large moments on Cr made several metals' volumes over 5% too large in our tests."], "caution": "The crystal's structure or ground state is in some doubt; see the notes after the results.", "values": {"mean_charges_e": {"Cr": 1.17, "Se": -0.88}, "charges_of_unlike_sites_e": {"Cr1": 1.13, "Cr2": 1.19, "Se1": -1.05, "Se2": -0.71}, "mean_basin_volumes_Å3": {"Cr": 11.1, "Se": 26.3}}, "structure": {"cell": {"a": 3.664, "c": 11.931}, "sites": [["Cr", "1a", 0, 0, 0], ["Cr", "2c", 0, 0, 0.2666], ["Se", "2d", "1/3", "2/3", 0.1295], ["Se", "2d", "1/3", "2/3", 0.626]], "relaxed_in": "r²SCAN+rVV10", "starting_structure": "a calculated one from the Alexandria database"}, "ground_state": {"method": "r²SCAN+rVV10", "program": "our DFT code", "energy_above_hull_meV_per_atom": 67, "magnetic_order": "ferromagnetic"}, "notes_on_the_results": {"notes": ["The remaining notes are on the crystal's structure and ground state.", "The crystal lies 67 meV per atom above another structure of this formula, one from the Materials Project in space group C2/m.", "The Cr ions lie on a symmetry axis and, by a rough count from the net moment, may have their d level partly filled, and no run started from a Jahn–Teller distortion that alternates from ion to ion. So r²SCAN+rVV10 could have missed a gap that needs such a distortion, or an order of the orbitals or charges."]}, "run_times": {"this_property": ["Our DFT code, r²SCAN+rVV10 single point with Bader charges (7 atoms, 882 k-points, spin-polarised): 14 s on 16 vCPUs (AMD EPYC)."]}}